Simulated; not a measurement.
{"formula": "Ba2VBr6", "space_group": "P2_1/c", "property": "electric field gradients and quadrupole couplings", "method": {"name": "r²SCAN+U+rVV10 (U = 1 eV on V)", "program": "dft", "known_error": "In our tests on 74 crystals, none a known magnet or with a U, 83 quadrupole couplings lay typically 10% from the measured ones, but small ones can be far off, and in four salts with nearly degenerate d orbitals Fe's Mössbauer splittings were mostly 1.6 to 3 times too large."}, "notes": ["The gradients are for atoms at rest. Vzz is the tensor's principal value of largest size. A coupling is the size of eQVzz/h, for the isotope's tabulated quadrupole moment Q (Stone, IAEA, INDC(NDS)-0833, 2021). A site's number counts its element's sites in the structure's order.", "The gradients are those of the magnetic state, whose order, uneven filling of the orbitals or slight distortion can give a site a gradient or an asymmetry that the structure's symmetry forbids. Where it makes a site's atoms differ, the largest is given. An NQR line leaves out the hyperfine field of that order, which would split it.", "The remaining notes are on the crystal's structure and ground state.", "In our tests on five chlorides and bromides, the gap in r²SCAN with a U was up to 1.5 eV too narrow.", "r²SCAN+U+rVV10 can choose the wrong magnetic order, or give one to a crystal that really has none."], "caution": "Some of these results are doubtful; see the notes after them.", "structure": {"cell": {"a": 6.893, "b": 8.158, "c": 12.112, "beta": 123.51}, "sites": [["Ba", "4e", 0.287, 0.1028, 0.7434], ["V", "2a", 0, 0, 0], ["Br", "4e", 0.1664, 0.0161, 0.2545], ["Br", "4e", 0.2095, 0.7078, 0.0458], ["Br", "4e", 0.3656, 0.1691, 0.0443]], "relaxed_in": "r²SCAN+U+rVV10 (U = 1 eV on V)", "starting_structure": "a calculated one from the Alexandria database"}, "values": {"sites": {"Ba": {"Vzz_1e21_V_per_m2": -3.3, "asymmetry": 0.94, "isotope": "137Ba", "quadrupole_coupling_size_MHz": 18.8, "highest_NQR_line_MHz": 10.7}, "V": {"Vzz_1e21_V_per_m2": 1.25, "asymmetry": 0.92, "isotope": "51V", "quadrupole_coupling_size_MHz": 1.57, "highest_NQR_line_MHz": 0.305}, "Br1": {"Vzz_1e21_V_per_m2": 7.46, "asymmetry": 0.72, "Vzz_axis": "at 15° to its shortest bond (to V)", "isotope": "79Br", "quadrupole_coupling_size_MHz": 55.7, "highest_NQR_line_MHz": 30.1}, "Br2": {"Vzz_1e21_V_per_m2": -12.0, "asymmetry": 0.85, "Vzz_axis": "at 76° to its shortest bond (to V)", "isotope": "79Br", "quadrupole_coupling_size_MHz": 89.3, "highest_NQR_line_MHz": 49.7}, "Br3": {"Vzz_1e21_V_per_m2": 6.65, "asymmetry": 0.85, "Vzz_axis": "towards a neighbouring V", "isotope": "79Br", "quadrupole_coupling_size_MHz": 49.6, "highest_NQR_line_MHz": 27.6}}}, "ground_state": {"method": "r²SCAN+U+rVV10", "program": "dft", "energy_above_hull_meV_per_atom": 6, "magnetic_order": "antiferromagnetic", "kind_of_order_is_decided_in_this_method": false}, "notes_on_the_results": {"notes": ["By Löwdin's projections, Br1's p orbital along the axis of Vzz holds 1.78 electrons, and the two across it 1.84 each on average; Br2's p orbital along the axis of Vzz holds 1.89 electrons, and the two across it 1.79 each on average; Br3's p orbital along the axis of Vzz holds 1.79 electrons, and the two across it 1.83 each on average. These counts move charge from anions to cations, so they compare only between sites with like neighbours, and to about 0.03 electron. In our tests an imbalance of under 0.2 electron followed the gradient poorly.", "Where the asymmetry is near 1, Vzz's sign and axis say little.", "The remaining notes are on the crystal's structure and ground state.", "The magnetic order is undecided, since the lowest states are too close to rank with confidence.", "The gap depends on the order: in r²SCAN+U+rVV10 and on the same k-points, another state, with a net moment of 3.0 μB per formula unit, has a gap that is 0.13 eV narrower."]}, "run_times": {"this_property": ["r²SCAN+U+rVV10 single point with electric field gradients (18 atoms, 72 k-points, spin-polarised): 86 s on 16 vCPUs (Intel Xeon).", "r²SCAN+U+rVV10 single point (18 atoms, 72 k-points, spin-polarised): 80 s on 16 vCPUs (Intel Xeon).", "Together these used 44 vCPU-minutes."]}}